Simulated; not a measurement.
{"formula": "La2CdO2Se2", "space_group": "P4_2/nmc", "property": "Bader charges", "method": {"name": "r²SCAN, with Bader's analysis of the density", "program": "our DFT code", "known_error": "In our tests on over 100 crystals, our DFT code's and VASP's mean charges of an element differed by 0.01 e in the median, and by about 0.3 e at most, in perchlorates, where our DFT code's match a calculation with all the electrons."}, "notes": ["A Bader charge is not an oxidation state: in a salt it's usually smaller, and in an alloy it also counts how the atoms share the space.", "Our own script averages the atoms' charges, and gives any maximum of the density on a bond between two like atoms of a non-metal or metalloid to those atoms.", "The remaining notes are on the crystal's structure and ground state.", "The gap in r²SCAN is typically 20 to 30% too narrow, by our tests."], "values": {"mean_charges_e": {"La": 2.06, "Cd": 0.77, "O": -1.34, "Se": -1.09}, "mean_basin_volumes_Å3": {"La": 19.9, "Cd": 21.6, "O": 13.3, "Se": 34.0}}, "structure": {"origin_choice": 2, "cell": {"a": 4.079, "c": 18.747}, "sites": [["La", "4d", 0.25, 0.25, 0.0654], ["Cd", "2a", 0.75, 0.25, 0.75], ["O", "4c", 0.75, 0.25, 0.5011], ["Se", "4d", 0.25, 0.25, 0.3422]], "relaxed_in": "r²SCAN", "starting_structure": "a calculated one from the Materials Project"}, "ground_state": {"method": "r²SCAN", "program": "our DFT code", "energy_above_hull_meV_per_atom": 0, "magnetic_order": "none"}, "run_times": {"this_property": ["Our DFT code, r²SCAN single point with Bader charges (14 atoms, 128 k-points): 38 s on 4 vCPUs (Intel Xeon)."]}}